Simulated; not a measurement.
{"formula": "V3Te4", "space_group": "C2/m", "property": "Raman spectrum", "method": {"name": "harmonic modes at Γ, from force constants by displacements in r²SCAN", "program": "The DFT code, with our own scripts for the modes and their symmetries", "known_error": "In our tests on 8 metals, half of 23 measured Raman lines were met within 2.1%, but three were 13 to 15% off; none of those crystals had an imaginary mode at Γ."}, "notes": ["Only a few kinds of bond are examined in naming a mode's motion, so it may also stretch others.", "The lines' areas aren't calculated.", "Scattering by magnons is left out.", "A negative frequency is an imaginary one.", "The k-points can move a metal's low modes far: in our tests a denser mesh raised one by half in one metal, and made a large imaginary one real in another.", "Wavevectors q are in the reciprocal axes of the conventional cell.", "The values leave out spin–orbit coupling.", "The remaining notes are on the crystal's structure and ground state.", "r²SCAN can give a metal moments that are too large, or that the real one lacks, and can choose the wrong order.", "r²SCAN's large moments on V made several metals' volumes over 5% too large in our tests."], "caution": "Some of these results are doubtful; see the notes after them.", "values": {"lines_allowed_by_symmetry": 9, "strongest_line_cm-1": null, "strongest_line_percent_of_area": null, "strongest_line_efficiency_1e-9_per_cm_per_sr": null, "total_efficiency_1e-9_per_cm_per_sr": null, "lines": [{"frequency_cm-1": -47, "symmetry": "Bg", "kinetic_energy_and_motion": "V 51%, Te 49%"}, {"frequency_cm-1": 82, "symmetry": "Ag", "kinetic_energy_and_motion": "Te 87%"}, {"frequency_cm-1": 110, "symmetry": "Ag", "kinetic_energy_and_motion": "Te 69%, V 31%"}, {"frequency_cm-1": 116, "symmetry": "Bg", "kinetic_energy_and_motion": "Te 100%"}, {"frequency_cm-1": 126, "symmetry": "Ag", "kinetic_energy_and_motion": "Te 94%"}, {"frequency_cm-1": 133, "symmetry": "Ag", "kinetic_energy_and_motion": "Te 88%"}, {"frequency_cm-1": 162, "symmetry": "Bg", "kinetic_energy_and_motion": "Te 51%, V 49%; stretches V–Te"}, {"frequency_cm-1": 169, "symmetry": "Ag", "kinetic_energy_and_motion": "V 55%, Te 45%; stretches V–Te"}, {"frequency_cm-1": 205, "symmetry": "Ag", "kinetic_energy_and_motion": "V 83%, Te 17%; stretches V–Te"}], "optical_modes_by_where_symmetry_allows_them": {"Raman": "6Ag + 3Bg", "infrared": "3Au + 6Bu"}}, "structure": {"cell": {"a": 14.035, "b": 3.998, "c": 6.931, "beta": 118.02}, "sites": [["V", "2a", 0, 0, 0], ["V", "4i", 0.2571, 0, 0.2873], ["Te", "4i", 0.1134, 0, 0.4518], ["Te", "4i", 0.3647, 0, 0.0253]], "relaxed_in": "r²SCAN", "starting_structure": "a measured one from the Crystallography Open Database"}, "ground_state": {"method": "r²SCAN", "program": "dft", "energy_above_hull_meV_per_atom": 0, "magnetic_order": "ferromagnetic", "kind_of_order_is_decided_in_this_method": false}, "notes_on_the_results": {"notes": ["In frozen waves, with the same functional and other k-points, the mode nearest to the one at 47i cm⁻¹ lies at 24i, so that frequency is doubtful.", "In r²SCAN the crystal has no gap, so any laser would be in resonance.", "An imaginary frequency means that in r²SCAN the crystal would distort along that vibration. Moving the atoms along the vibration at 47i cm⁻¹ would lower the space group to P-1.", "Its harmonic spectrum, by frozen waves, has a mode of 39i cm⁻¹ at q = (0, 0, 1/2), so the crystal may distort at 0 K, and all of this is for the undistorted structure. r²SCAN can invent an imaginary mode in a magnetic metal: in our test it gave a stable ferromagnet (hcp Co) a large one, in two programs.", "The remaining notes are on the crystal's structure and ground state.", "Its volume ends 10% larger and its cell's b ends 8% longer than in the measured structure from which it began, which is beyond the usual error.", "Learned potentials relaxed some other structures of this formula and put them higher, and DFT didn't calculate them, so one may still be lower.", "The magnetic order is undecided, since the lowest states are too close to rank with confidence."]}, "run_times": {"this_property": ["r²SCAN finite-difference Γ-point phonons with their ground state (7 atoms, 512 k-points, spin-polarised): 15 min on 16 vCPUs (AMD EPYC)."]}}